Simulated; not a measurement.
{"formula": "KYbMo2O8", "space_group": "Pbcn", "property": "magnetic ground state among collinear orders", "method": {"name": "r²SCAN", "program": "dft", "known_error": "On compounds of Ce, Yb and the actinides in our tests, it told rightly whether a magnet has a net moment or is an antiferromagnet in 29 of 41, and gave moments to 30 of 43 that have no magnetic order. Its competing phases and elements may have used any of our builds. Put on one zero, their energies agreed within 0.13 meV per atom in nine of ten, but about one magnetic run in fifty ended in another state."}, "notes": ["The moments are spins alone, and a site's is that within a sphere whose radius is about 0.4 of its atom's shortest bond.", "The values with spin–orbit coupling rest on a further run, with no atom moved and the spins started along c. All the others leave it out.", "r²SCAN binds trivalent Yb too weakly, by about 0.6 eV for each Yb atom beyond its usual error, and divalent YbCl₂ by 0.4, in our tests against measurement. It also puts Yb's filled 4f levels too high, which narrows the gap of a compound of divalent Yb or closes it.", "Beside the open 4f shell of trivalent Ce, Eu or Yb, the gap in r²SCAN usually opens at the 4f levels, and was 4 to 8 times too narrow in our tests on five oxides."], "caution": "Some of these results are doubtful; see the notes after them.", "structure": {"cell": {"a": 5.04, "b": 18.501, "c": 7.825}, "sites": [["K", "4c", 0, 0.2256, 0.25], ["Yb", "4c", 0, 0.996, 0.25], ["Mo", "8d", 0.0219, 0.4006, 0.5105], ["O", "8d", 0.1054, 0.3143, 0.9839], ["O", "8d", 0.2353, 0.4033, 0.3313], ["O", "8d", 0.2428, 0.4077, 0.6887], ["O", "8d", 0.2491, 0.0331, 0.5041]], "relaxed_in": "r²SCAN", "starting_structure": "a measured one from the Crystallography Open Database"}, "values": {"magnetic_order": "ferromagnetic", "kind_of_order_is_decided_in_this_method": false, "net_moment_μB_per_formula_unit": 1.0, "magnetisation_T": 0.064, "site_moments_μB": {"Yb": 0.95}, "with_spin_orbit": {"sizes_of_spin_moments_μB": {"Yb": 0.88}, "net_spin_moment_μB_per_formula_unit": 0.92}, "without_it_on_the_same_k_points": {"sizes_of_spin_moments_μB": {"Yb": 0.95}, "net_spin_moment_μB_per_formula_unit": 1.0}, "list_of_orders": [{"order": "spins opposed in none of the Yb–Yb pairs at 3.92 Å, all at 5.04 Å and half at 9.59 Å", "energy_meV_per_magnetic_atom": -0.4}, {"order": "spins opposed in half of the Yb–Yb pairs at 3.92 Å, all at 5.04 Å and half at 9.59 Å", "energy_meV_per_magnetic_atom": -0.2}, {"order": "spins opposed in all of the Yb–Yb pairs at 3.92 Å, all at 5.04 Å and half at 9.59 Å", "energy_meV_per_magnetic_atom": 0.0}, {"order": "parallel spins", "energy_meV_per_magnetic_atom": 0}]}, "ground_state": {"method": "r²SCAN", "program": "dft", "energy_above_hull_meV_per_atom": 0}, "notes_on_the_results": {"notes": ["By their coarse meshes of k-points, the list's energies can be several meV off.", "The lowest orders that were compared lie within 1 meV per magnetic atom of each other, so in this method the crystal would order only below about 10 K, if at all, unless other pairs of spins couple more strongly.", "The magnetic order is undecided, since the lowest states are too close to rank with confidence. One of them has opposed spins and no net moment, and the values are for another.", "No state is clearly lower than this one, of those found from 13 collinear starts. The list's distances and energies, per Yb, are from rougher runs with fewer k-points, on the structure relaxed from parallel spins. With the full k-points, and relaxed only where that promised a gain, the best other state lies 0.4 meV per Yb lower. That is so slight that parallel spins are shown by convention. The gap depends on the order: in r²SCAN and on the same k-points, another state, with opposed spins and no net moment, has a gap that is 0.13 eV wider. The list leaves out further states, from 0.0 up."]}}